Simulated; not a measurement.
{"formula": "Sc8SbAs3Te4", "space_group": "R-3m", "property": "orbital make-up of the electronic states", "method": {"name": "r²SCAN, with Löwdin's projections of the states", "program": "our DFT code", "known_error": "In our tests on 61 crystals, our DFT code and VASP agreed within 0.05 eV on a centre and 1 point on a share nine times in ten, but another choice of orbitals often changes a share by 10 to 60% of itself, and typically moves a centre by 0.1 eV, or by 0.3 for an early metal's d and 0.7 for a metal's p."}, "notes": ["Our DFT code projects the states on free atoms' orbitals, made orthogonal by Löwdin's method, and our own script averages over energy, so counts and shares are approximate.", "A shell's centre is the mean energy of the middle 80% of its filled states, over all its element's atoms, and its marks are the means around their 10% and 90% points. Its count includes its share of the bonds, so a formally empty shell has one too.", "Energies are from the Fermi level, and states are counted down to −17 eV. A shell may have gaps between its marks, so its centre is a mean and needn't be a level. Weight in a distant band can pull a mark far out, and the centre too.", "Densities of states are of both spins, and are converged to about 5%, except beside narrow peaks and in dips. Those at the Fermi level are averaged over about 0.1 eV, so beside a steep edge they take in its tail.", "The rest of the states lies in shells that aren't named, such as most elements' outer s, or in no orbital, as between the atoms. Most metals' empty p shells aren't projected on, so their neighbours' counts and shares take in part of that weight.", "The d shell of Sc is wide enough to take in part of the neighbours' states, so its weight in the filled states and at the Fermi level can be too high.", "These states are calculated without spin–orbit coupling, which would split Sb 5p and Te 5p."], "values": {"filled_shells": {"Sc 3d": {"electrons_per_atom": 1.9, "centre_eV": -2.85, "lower_mark_eV": null, "upper_mark_eV": -0.3}, "Sb 5s": {"electrons_per_atom": 1.6, "centre_eV": -10.1, "lower_mark_eV": -10.2, "upper_mark_eV": -9.0}, "Sb 5p": {"electrons_per_atom": 4.0, "centre_eV": -3.13, "lower_mark_eV": -5.0, "upper_mark_eV": -2.0}, "As 4s": {"electrons_per_atom": 1.6, "centre_eV": -11.56, "lower_mark_eV": -11.9, "upper_mark_eV": -10.9}, "As 4p": {"electrons_per_atom": 4.1, "centre_eV": -3.48, "lower_mark_eV": -5.1, "upper_mark_eV": -2.5}, "Te 5s": {"electrons_per_atom": 1.7, "centre_eV": -12.39, "lower_mark_eV": -13.1, "upper_mark_eV": -11.3}, "Te 5p": {"electrons_per_atom": 4.7, "centre_eV": -4.02, "lower_mark_eV": -5.5, "upper_mark_eV": -2.4}}, "states_at_the_fermi_level_per_eV_per_atom": 0.47, "mean_states_per_eV_per_atom_in_ranges_from_the_fermi_level": {"−1.5 to 0 eV": 0.18, "−0.3 to 0 eV": 0.44, "0 to 0.3 eV": 0.5, "0 to 1.5 eV": 1.07}, "shares_at_the_fermi_level_percent": {"Sc 3d": 87, "Te 5p": 4, "As 4p": 2, "Sb 5p": 1, "the rest": 6}, "states_at_the_fermi_level_per_eV_per_atom_of_its_element": {"Sc 3d": 0.82, "Sb 5s": 0.003, "Sb 5p": 0.073, "As 4s": 0.005, "As 4p": 0.046, "Te 5s": 0.004, "Te 5p": 0.076}}, "structure": {"cell": {"a": 8.066, "c": 20.126}, "sites": [["Sc", "6c", 0, 0, 0.2624], ["Sc", "18h", 0.1594, 0.8406, 0.5934], ["Sb", "3a", 0, 0, 0], ["As", "9e", 0.5, 0, 0], ["Te", "3b", 0, 0, 0.5], ["Te", "9d", 0.5, 0, 0.5]], "relaxed_in": "r²SCAN", "starting_structure": "a calculated one from the Alexandria database"}, "ground_state": {"method": "r²SCAN", "program": "our DFT code", "energy_above_hull_meV_per_atom": 47, "magnetic_order": "none"}, "notes_on_the_results": {"notes": ["Part of Sc 3d lies far down, among the s bands, which pull its lower mark down to −7.4 eV, so that isn't given as a value.", "Within 1.5 eV of the Fermi level the density of states, per eV and atom and averaged over about 0.1 eV, is highest (2.63) at the upper end of that range. Within 1.5 eV of the Fermi level it is lowest (0.037) at −1.10 eV."]}, "run_times": {"this_property": ["Our DFT code, r²SCAN single point with density of states (16 atoms, 6×6×6 k-mesh, 10×10×10 k-mesh for the density of states): 38 s on 16 vCPUs (AMD EPYC)."]}}